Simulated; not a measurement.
{"property": "adsorption energy", "adsorbate": "Zr(NEtMe)4", "adsorbate_name": "tetrakis(ethylmethylamido)zirconium", "adsorbate_formula": "C12H32N4Zr", "surface": "bare TiN(100)", "series": ["Adsorption of compounds of Zr on bare TiN(100), changing the ligands", "Adsorption of Zr(NEtMe)4 on the metals, nitrides and oxides that meet in selective deposition, changing the surface"], "definition": "The energy of the slab with one adsorbate, less those of the relaxed clean slab and the free adsorbate, so that a negative one means binding. It has no zero-point, thermal or spin–orbit term.", "method": "Plane-wave PAW DFT, with a dipole correction and Gaussian smearing of 0.2 eV, extrapolated to none. r²SCAN+rVV10 relaxed the slabs at a cutoff of 570 eV with a shifted 2×2 mesh, and their energies are single points with a shifted 3×3 mesh. rev-vdW-DF2 and vdW-DF2 each relaxed the lowest structure and its references again, with no search of its own (so a looser form may be lower in it) and with the slab scaled to its own lattice, at 510 eV (570 for vdW-DF2). The free adsorbate is in a box, at Γ with 0.01 eV of smearing, relaxed from a conformer that the learned potential OrbMol chose. The DFT code's cutoffs are the middle of a smooth edge, and its single points have its search for lower electronic states. The slab's runs have no spin.", "slab": "The slab was cut from the bulk crystal, with 4 atomic layers. The lowest 2 are held at the bulk's places. Its pattern was then repeated in a wider cell. Its cell has 80 Ti and 80 N, and one adsorbate on one side, which is 0.56 per nm².", "search": "The learned potential PET-MAD with D3 and another learned potential proposed poses from 240 starts and 48 further moves. DFT took a few steps in 10 trials, and went on to relax 2. The search was for the whole molecule, and didn't look for its reactions, whose products may lie much lower. Starts were put in contact, so a barrier may lie between the gas and a structure here.", "known_errors": "Against 5 measured energies of small molecules on RuO₂, IrO₂ and TiN, r²SCAN+rVV10 failed our check. It missed them by 0.47 eV on average (41% of their mean), mostly binding too strongly. The other methods' errors in the energies were 31% in rev-vdW-DF2, 17% in vdW-DF2 and 36% in RPBE. None of those adsorbates had Zr. Against the RPA on its own structures, on Cu, Ru, Mo and TiN, r²SCAN+rVV10 bound molecules more strongly by 0.42 eV on average (44%, in 38 cases), and atoms and radicals by 0.45 eV (12%, in 17). rev-vdW-DF2 did so by 21% and 13%. In 70 random cases, two searches that were at least as thorough as this one differed by over 0.05 eV in five (by up to 1.2 eV, or about 50%), and in a sixth only one of them found a minimum with the molecule whole. So a lower structure is missed in a few per cent or more. In 25 cases, 1.3 to 2 times the area moved the energy by 0.02 eV on average (1%), and 0.19 at most. On ten metallic faces two more held layers moved CO's and O's energies by 0.06 eV on average (2%), and by 0.13 at most. ", "adsorption_energy_eV": {"r²SCAN+rVV10": -2.98, "rev-vdW-DF2": -2.44, "vdW-DF2": -1.66}, "agreement": "The 3 functionals agree on the sign. They span 1.32 eV, or 44% of r²SCAN+rVV10's value.", "log10_of_the_desorption_rate_per_s": {"about": "Only an estimate, which takes the binding energy for the barrier. Its prefactor of 1e16 per second is assumed, and could be off by two or three powers of ten. Each 0.1 eV of error in the energy is about another, and r²SCAN+rVV10 mostly binds too strongly, so the true rate is probably higher, and may lie outside the range. A reaction may come first.", "150 °C": {"r²SCAN+rVV10": -19, "range_over_the_functionals": [-19, -4]}, "300 °C": {"r²SCAN+rVV10": -10, "range_over_the_functionals": [-10, 1]}}, "in_r²SCAN+rVV10": {"geometry": {"about": "A bond here is a distance within 0.4 Å of the sum of two covalent radii, or 0.3 Å with H.", "binding": "Its Zr is bonded to 1 N of the surface; 3 of its N are each bonded to 1 Ti of the surface.", "bonds_to_the_surface": {"adsorbate Zr (which had bonds to 4 N) to surface N (which had bonds to 5 Ti)": {"ang": [2.32], "bond_index_ICOBI": [0.47]}, "adsorbate N (which had bonds to 2 C and 1 Zr) to surface Ti (which had 5 N among its neighbours)": {"ang": [2.31, 2.35, 2.36], "bond_index_ICOBI": [0.35, 0.3, 0.32]}}, "height_of_its_lowest_N_over_the_outermost_N_and_Ti_ang": 2.34, "its_most_changed_bonds_free_and_adsorbed_ang": {"Zr–N": [[2.063, 2.232], [2.076, 2.229], [2.072, 2.177], [2.054, 2.135]], "C–N": [[1.449, 1.474], [1.45, 1.474], [1.449, 1.469], [1.45, 1.468]], "C–H": [[1.101, 1.087], [1.097, 1.11], [1.101, 1.089], [1.101, 1.11]]}, "largest_move_in_the_slab_but_for_H_ang": {"Ti": 0.19}, "shortest_distance_to_its_periodic_images_ang": 4.64}, "parts_of_the_energy_eV": {"straining_the_slab": 0.67, "straining_the_adsorbate": 1.98, "between_its_periodic_images_without_the_slab": -0.01, "joining_the_two_in_those_shapes": -5.62}, "rVV10's_term_within_the_whole_eV": -1.45, "bader_charges_e": {"net_on_the_adsorbate's_atoms": -0.29, "at_its_closest_bonds_before_and_after": {"adsorbate Zr (which had bonds to 4 N)": [2.37, 2.28], "surface N (which had bonds to 5 Ti)": [-1.78, -1.9], "adsorbate N (which had bonds to 2 C and 1 Zr)": [-1.26, -1.24], "surface Ti (which had 5 N among its neighbours)": [1.84, 1.89]}}, "dipole_of_the_free_adsorbate_debye": 0.41, "work_function_clean_and_covered_eV": [2.79, 2.44], "d_band_centre_of_the_clean_site_from_the_fermi_level_eV": {"Ti": 0.83}, "other_relaxed_structures": [{"binding": "Its Zr is bonded to 1 N of the surface; 3 of its N are each bonded to 1 Ti of the surface.", "closest_bonds": ["adsorbate Zr (which had bonds to 4 N) to surface N (which had bonds to 5 Ti), 2.33 Å", "adsorbate N (which had bonds to 2 C and 1 Zr) to surface Ti (which had 5 N among its neighbours), 2.30 Å"], "energy_from_the_same_zero_eV": -2.88}], "structure": {"about": "In Å, from the slab's nearest atom, with z along the outward normal.", "cell_ang": [[13.359, 0.0, 0.0], [0.0, 13.359, 0.0], [0.0, 0.0, 30.0]], "adsorbate": ["Zr 0.23 2.27 2.40", "C 0.04 -2.32 3.16", "C -0.52 -0.91 3.04", "N 0.33 0.04 2.29", "C 1.70 -0.04 2.79", "H 0.26 -2.75 2.18", "H 0.94 -2.36 3.77", "H -0.71 -2.97 3.63", "H -0.71 -0.54 4.05", "H -1.49 -0.96 2.53", "H 2.28 0.86 2.48", "H 1.73 -0.06 3.89", "H 2.27 -0.88 2.38", "C 2.11 1.99 6.29", "C 1.28 2.94 5.43", "N 0.32 2.31 4.54", "C -0.70 1.67 5.33", "H 2.64 1.26 5.66", "H 1.49 1.43 6.99", "H 2.85 2.54 6.87", "H 0.75 3.64 6.10", "H 1.96 3.55 4.84", "H -0.33 0.82 5.92", "H -1.51 1.28 4.70", "H -1.16 2.38 6.04", "C 3.87 2.98 2.97", "C 3.01 4.22 2.75", "N 1.63 4.00 2.31", "C 0.84 5.12 2.83", "H 3.90 2.35 2.08", "H 3.49 2.38 3.80", "H 4.89 3.28 3.20", "H 2.99 4.78 3.70", "H 3.53 4.91 2.06", "H -0.20 5.04 2.51", "H 1.21 6.07 2.43", "H 0.87 5.18 3.92", "C -2.40 4.43 4.15", "C -2.45 4.13 2.65", "N -1.87 2.84 2.24", "C -2.82 1.80 2.62", "H -2.81 5.43 4.33", "H -1.38 4.39 4.52", "H -3.00 3.72 4.72", "H -1.94 4.94 2.12", "H -3.50 4.15 2.32", "H -2.44 0.80 2.40", "H -3.78 1.94 2.07", "H -3.09 1.85 3.68"], "nearest_atoms_of_the_slab": ["Ti 0.00 0.00 0.00", "N 0.63 2.04 0.13", "Ti -1.46 2.72 -0.08", "Ti 3.99 5.38 -0.20", "Ti 1.34 4.04 -0.04", "Ti -4.07 1.34 -0.20", "N 3.33 3.36 -0.11", "N -2.06 0.68 -0.05", "Ti -2.73 5.40 -0.20", "N -0.72 4.73 -0.05", "N 1.99 -0.65 -0.09", "N -3.42 3.38 -0.11", "N -0.71 -1.99 -0.05", "N 1.98 6.05 -0.05", "Ti 1.31 -2.66 -0.20", "Ti 5.33 2.71 -0.21", "Ti 2.69 1.34 -0.19", "N 4.64 0.69 -0.03", "N 0.64 -4.65 -0.04", "Ti -0.04 6.71 -0.19", "Ti -2.71 -1.31 -0.20", "N -6.05 2.03 -0.04", "Ti -1.37 -3.98 -0.20", "Ti 3.98 -1.32 -0.21", "Ti -5.38 4.04 -0.21", "N 5.98 4.70 -0.04", "N -2.04 7.38 -0.03", "N -4.72 6.04 -0.03"]}}, "as_the_other_functionals_relaxed_it": {"rev-vdW-DF2": {"lattice_longer_by_percent": 0.1, "bond_from_its_Zr_to_N_ang": 2.34}, "vdW-DF2": {"lattice_longer_by_percent": 2.5, "bond_from_its_Zr_to_N_ang": 2.41}}, "orbital_levels_from_the_vacuum_eV": {"about": "An empty level within 1.2 eV of the vacuum is left out.", "r²SCAN+rVV10": {"free_adsorbate": {"highest_filled": -4.65}}}, "runs_below": "They are those on the slab with its adsorbate, and any that ran out of memory. The references' had like inputs, and are left out with their warnings. The first steps were stopped after six on purpose, which the DFT code can call a failure.", "run_times": ["relaxations with a learned potential, and not DFT (209 atoms): 69 s on one shared H100.", "search for poses with the learned potential PET-MAD-S 1.6.0 and D3 (209 atoms): 3,372 s on 16 vCPUs (Intel Xeon).", "r²SCAN+rVV10 first steps from several poses in the DFT code, 3 runs (209 atoms): 1,360 to 1,773 s each on 16 vCPUs (AMD EPYC, Intel Xeon).", "r²SCAN+rVV10 relaxation, 2 runs (209 atoms): 679 to 1,175 s each on 16 vCPUs (AMD EPYC).", "r²SCAN+rVV10 single point, 2 runs (209 atoms): 356 to 563 s each on 32 vCPUs (AMD EPYC).", "rev-vdW-DF2 relaxation (209 atoms): 1,126 s on 16 vCPUs (AMD EPYC).", "rev-vdW-DF2 single point (209 atoms): 155 s on 32 vCPUs (AMD EPYC).", "vdW-DF2 relaxation (209 atoms): 1,607 s on 16 vCPUs (AMD EPYC).", "vdW-DF2 single point (209 atoms): 117 s on 32 vCPUs (AMD EPYC)."]}